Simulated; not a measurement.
{"formula": "IrSbS", "space_group": "Pca2_1", "property": "spin–orbit splittings at the band edges", "method": {"name": "r²SCAN with spin–orbit coupling", "program": "dft", "known_error": "In our tests on 11 semiconductors with no atom heavier than tellurium, r²SCAN's split-off energies were typically 5% under the measured ones (in Carrier and Wei, arXiv:cond-mat/0403409), while its gaps are usually too narrow, and its spin splittings have had only one test against measurement (Sakano et al., arXiv:1205.3005)."}, "notes": ["The bands, and so the gap, were made self-consistent with spin–orbit coupling, with no atom moved.", "Coordinates of k are in the reciprocal axes of the conventional cell.", "The remaining notes are on the crystal's structure and ground state.", "The gap in r²SCAN is typically 20 to 30% too narrow, by our tests."], "structure": {"cell": {"a": 6.079, "b": 6.066, "c": 6.079}, "sites": [["Ir", "4a", 0.0093, 0.2347, 0], ["Sb", "4a", 0.1194, 0.6344, 0.1166], ["S", "4a", 0.118, 0.1266, 0.3795]], "relaxed_in": "r²SCAN", "starting_structure": "a calculated one from the Materials Project"}, "values": {"r²SCAN_gap_without_the_coupling_eV": 1.3, "r²SCAN_gap_with_the_coupling_eV": 1.26, "valence_top_at": "near k = (0.39, 0.43, 0.01)", "conduction_bottom_at": "near k = (0.02, 0, 0)", "valence_spin_splitting_meV": 89, "conduction_spin_splitting_meV": 11, "conduction_spin_splitting_coefficient_α_eV_Å": 0.25}, "ground_state": {"method": "r²SCAN", "program": "dft", "energy_above_hull_meV_per_atom": 0, "magnetic_order": "none"}, "notes_on_the_results": {"notes": ["Without the coupling, neither edge is a threefold level that lies clear of the other bands, so no split-off energy is given.", "Spins at the valence edge: the band's two branches lie 89 meV apart. The edge lies 0.136 Å⁻¹ from the zone-boundary point k = (0.5, 0.5, 0), where time reversal makes them meet, and 60 meV higher than the band there. The mean of the two branches is higher at the edge too, and without the coupling the edge already lies 0.15 Å⁻¹ from that point. So it has been moved by something besides the splitting, and no linear coefficient describes it. Close to that point the band's branches part by 2αk, with α of 1.04 eV Å along [1 0 0] and next to nothing across it, which doesn't count as the edge's.", "Spins at the conduction edge: the band's two branches lie 11 meV apart. The edge lies 0.022 Å⁻¹ from Γ, where time reversal makes them meet, and 2.6 meV lower than the band there. Near Γ they part by 2αk, with a linear coefficient α of 0.25 eV Å along [1 0 0], 0.11 along [0 1 0], and next to nothing at right angles to both. The spins turn the opposite way to k as k goes round the point, in Dresselhaus's pattern. Their component along any one axis makes up at most 85% of their squared length, with each direction of k weighted by its splitting squared. Rashba's pattern makes up 14% of the spins' squared length, with the same weights."]}, "run_times": {"this_property": ["r²SCAN+SOC single point with band energies (12 atoms, 54 k-points, with a search for the band edges over many further k-points): 67 s on 16 vCPUs (AMD EPYC)."]}}